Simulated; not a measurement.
{"formula": "RbBSe3", "space_group": "P2_1/c", "property": "relaxed structure and formation energy", "method": {"name": "r²SCAN+rVV10", "program": "dft", "known_error": "On compounds with a large volume per atom in our tests, it missed measured formation enthalpies by 0.06 eV per atom and volumes by 1.7% on average. Its competing phases and elements may have used any of our builds. Put on one zero, their energies agreed within 0.13 meV per atom in nine of ten, but about one magnetic run in fifty ended in another state."}, "notes": ["The hull is built from a list of measured and predicted phases of these elements, in the same method. Most of those were relaxed by a learned potential and then loosely by DFT, which in a few left the potential's cell as it was.", "A label such as Se1 counts that element's sites, in the structure's order.", "The formation energy is relative to bcc Rb, α-rhombohedral B and trigonal Se.", "Our list of phases has no other structure of this formula, so none was compared.", "The gap in r²SCAN+rVV10 is typically 20 to 30% too narrow, by our tests."], "structure": {"cell": {"a": 7.211, "b": 12.312, "c": 6.169, "beta": 105.11}, "sites": [["Rb", "4e", 0.2437, 0.0764, 0.2948], ["B", "4e", 0.1982, 0.7294, 0.1789], ["Se", "4e", 0.0353, 0.6921, 0.8633], ["Se", "4e", 0.2969, 0.5872, 0.3384], ["Se", "4e", 0.4427, 0.6805, 0.6767]], "relaxed_in": "r²SCAN+rVV10", "before_relaxation": {"source": "a measured one from the Crystallography Open Database", "space_group": "P2_1/c", "cell": {"a": 7.279, "b": 12.385, "c": 6.169, "beta": 105.67}, "sites": [["Rb", "4e", 0.2413, 0.0767, 0.2922], ["B", "4e", 0.2017, 0.7313, 0.176], ["Se", "4e", 0.0391, 0.6934, 0.858], ["Se", "4e", 0.3007, 0.5888, 0.3357], ["Se", "4e", 0.4421, 0.6799, 0.6749]]}}, "values": {"formation_energy_eV_per_atom": -0.666, "energy_above_hull_meV_per_atom": 0, "cohesive_energy_eV_per_atom": 3.71, "band_gap_eV": 1.83, "gap_is_direct": false, "least_direct_gap_eV": 1.96, "density_g_per_cm3": 4.19, "volume_Å3_per_atom": 26.43, "magnetic_order": "none", "dimensions_of_bonding": 3, "is_polar": false, "nearest_neighbours_Å": {"B–Se": 2.04, "Rb–Se": 3.48}, "neighbours": {"Rb": "12 Se at 3.48 to 4.32 Å", "B": "4 Se at 2.04 to 2.09 Å", "Se1": "2 B at 2.05 and 2.07 Å (99° apart) and 4 Rb (3 at 3.48 to 3.70 and 1 at 4.28 Å)", "Se2": "1 B at 2.04 Å, 1 Se at 2.37 Å (B–Se–Se 92°) and 4 Rb at 3.56 to 3.84 Å", "Se3": "1 B at 2.09 Å, 1 Se at 2.37 Å (B–Se–Se 95°) and 3 Rb (1 at 3.63, 1 at 3.68 and 1 at 3.73 Å)"}, "shortest_distances_of_other_pairs_Å": {"Rb–B": 3.74}, "lowest_mixture_of_other_formulas": [{"formula": "Rb2B2Se7", "space_group": "C2/c", "share_of_atoms": 0.834, "formation_energy_eV_per_atom": -0.617, "structure_is_from": "the Materials Project"}, {"formula": "Rb4B9Se9", "space_group": "P-1", "share_of_atoms": 0.093, "formation_energy_eV_per_atom": -0.679, "structure_is_from": "the Materials Project"}, {"formula": "Rb3BSe3", "space_group": "P2_1/c", "share_of_atoms": 0.074, "formation_energy_eV_per_atom": -1.087, "structure_is_by_analogy": true}], "energy_above_that_mixture_meV_per_atom": -9}, "measured": ["Measured at an unlisted temperature: a = 7.279 Å, b = 12.385 Å, c = 6.169 Å and β = 105.67° (Lindemann et al., Journal of Solid State Chemistry, 2001; COD 1511307). The relaxed volume is 1.2% smaller. In the measured cell, the relaxed fractional coordinates put every atom within 0.06 Å of its measured place.", "Measured: volume 26.77 Å³/atom (diffraction)."], "notes_on_the_results": {"notes": ["DFT reaches this structure both by itself and after a learned potential has taken the relaxation's first steps. No distortion of lower symmetry was looked for, except any that an order of spins or orbitals brings, so the crystal may be unstable against one.", "Through its 4 Se, B shares corners with 2 B (B–Se–B 99°). That count leaves out Rb.", "The relaxed crystal is itself among the listed phases, one from the Materials Project, and the Materials Project or the COD lists a sample in its space group.", "No moments survive from a start with parallel spins.", "The band gap is indirect, from a point near k = (0.05, 0, −0.17) to a point near k = (0.17, 0, 0.33). At their nearest, the two edges' k-points lie 0.29 Å⁻¹ apart. The least direct gap lies at a point near k = (0.05, 0, 0.26). Here k is in the reciprocal axes of the conventional cell."]}, "run_times": {"relaxation_and_ground_state": ["r²SCAN+rVV10 single point, 3 runs (20 atoms): from 11 s (18 k-points, spin-polarised) to 16 s (90 k-points) on 16 vCPUs (AMD EPYC), summing to 40 s.", "r²SCAN+rVV10 relaxation, 2 runs (20 atoms): 10 s (12 k-points, 6 steps) and 18 s (18 k-points, 9 steps) on 16 vCPUs (AMD EPYC).", "r²SCAN+rVV10 single point with band energies, 4 runs (20 atoms, 18 k-points): from 7 s (bands at 12 k-points) to 25 s (bands at 24 k-points) on 16 vCPUs (AMD EPYC), summing to 66 s.", "Together these used 36 vCPU-minutes."]}}